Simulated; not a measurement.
{"formula": "Na2NpPuN4", "space_group": "P2/m", "property": "lattice thermal conductivity", "of": {"temperature_K": 300}, "method": {"name": "the phonons' Boltzmann equation with three-phonon, four-phonon and isotope scattering but none by spins, and wave-like tunnelling between branches, on forces from r²SCAN", "program": "The DFT code, phono3py 4.13 and FourPhonon 1.3, with our own scripts for the force constants", "known_error": "In our test of r²SCAN near 300 K on 44 crystals that are bonded in three dimensions, it lay typically 13% above single crystals' measured values and 50% above polycrystals', and one in ten was off by a factor of 2. None of those was a metal or a magnet, or held hydrogen."}, "notes": ["Np and Pu are ordered here on sites with like surroundings, over which a real sample may mix them at random. The conductivity is the ordered model's. Scattering by disorder is left out, so the disordered alloy's may be several times lower, above all where it mixes unlike masses.", "The conductivity is a mean over directions, for the perfect lattice as it is at 0 K, whether or not that survives to this temperature.", "The force constants were fitted to the forces in 176 randomly displaced supercells, with Born charges found by perturbation theory with PBEsol+U, on the crystal as relaxed in that, with a U of 4 eV on Np and 4 eV on Pu.", "The forces are those of the ferromagnetic state that was calculated, at 0 K. Heat that the spins carry is left out, and so is their scattering of phonons. That scattering would lower the lattice's part, above all where the spins are disordered. In our test at 300 K, MnF₂, MnO and MnTe, and NiO and Fe₂O₃ with a U, came out at 0.7 to 1.4 times their measured conductivities, but Cr₂O₃ at 3.4 times.", "The strongest bonds set the cubic forces' share, which says little of a loosely held atom.", "The carriers' medians are weighted by the heat that each mode carries, and that of the free path needn't be the product of the other two. These medians follow whichever modes still carry the heat, so more scattering can raise them.", "The carriers' speed along a direction is only its part that way, and the figures that name no direction are of the mean.", "Branches are counted from the lowest at each wavevector.", "The phonons' mesh has 1,377 wavevectors, and a listed mode's share of the heat is that of all its equivalent wavevectors together. The modes nearest Γ also stand for the longer waves that the mesh misses, so their shares, and those of the lowest frequencies, depend on the mesh.", "Tunnelling between branches is in the conductivity, and is left out of the shares of the heat and of the medians.", "An element's sites are numbered in the order in which the structure lists them.", "The heat capacity and the diffusivity too are the vibrations' alone.", "Np and Pu are each taken as one isotope, and the defects that radioactive decay leaves in a real crystal, which lower its conductivity, are left out.", "Wavevectors q are in the reciprocal axes of the conventional cell.", "The vibrations are calculated without spin–orbit coupling, which can shift them with such heavy atoms.", "We haven't tested the vibrations of any compound of Np, Pu, Am or Cm against measurement.", "The remaining notes are on the crystal's structure and ground state.", "A partly filled 5f shell has several states in r²SCAN, and a calculation can end in one that is up to 0.1 eV per atom above the lowest, with another gap and another ranking of the magnetic orders.", "The ground state's moments on neptunium and plutonium are the spins alone, without the orbital moments that spin–orbit coupling brings. The real moments on neptunium and plutonium, and their order, may be quite different, or they may vanish.", "r²SCAN puts the filled 5f levels of neptunium and plutonium too high and the empty ones too low, so the real gap may be much wider than r²SCAN's.", "The ground state's two gaps alone don't show whether spin–orbit coupling has inverted the bands.", "With spin–orbit coupling a gap in r²SCAN is usually too narrow, unless the bands are inverted, so it needn't be nearer the real one than the gap without.", "r²SCAN can choose the wrong magnetic order, or give one to a crystal that really has none."], "caution": "Some of these results are doubtful; see the notes after them.", "values": {"conductivity_W_per_m_K": 6.2, "conductivity_by_axis_W_per_m_K": {"a": 3.2, "b": 8.7, "c": 7.3}, "principal_conductivities_W_per_m_K": [2.5, 7.3, 8.7], "isotopically_pure_conductivity_W_per_m_K": 6.2, "conductivity_in_100_nm_grains_W_per_m_K": 4.5, "conductivity_by_axis_within_one_100_nm_grain_W_per_m_K": {"a": 2.2, "b": 6.7, "c": 5.3}, "frequency_below_which_heat_is_carried_in_100_nm_grains_cm-1": {"50%": 82, "90%": 222}, "percent_of_heat_by_the_lowest_three_branches_in_100_nm_grains": 62, "lattice_thermal_diffusivity_mm2_per_s": 2.6, "isochoric_heat_capacity_MJ_per_m3_K": 2.4, "heat_carriers": {"median_free_path_nm": 22, "median_speed_km_per_s": 2.9, "median_lifetime_ps": 6.9, "percent_of_heat_capacity_that_carries_half_the_heat": 1.7}, "heat_carriers_along_the_best_direction": {"median_speed_km_per_s": 2.6, "median_lifetime_ps": 5.8, "percent_of_heat_capacity_that_carries_half_the_heat": 1.5}, "heat_carriers_along_the_worst_direction": {"median_speed_km_per_s": 1.7, "median_lifetime_ps": 18, "percent_of_heat_capacity_that_carries_half_the_heat": 0.3}, "frequency_below_which_heat_is_carried_cm-1": {"50%": 70, "90%": 168}, "percent_of_heat_by_frequency_cm-1": {"0 to 50": 37, "50 to 100": 34, "100 to 150": 17, "150 to 200": 4, "200 to 250": 2, "250 to 300": 2, "over 300": 4}, "percent_of_heat_by_branch": {"1": 15, "2": 24, "3": 32, "4": 9, "5": 4, "6": 2, "7 to 24": 15}, "modes_that_carry_the_most_heat": [{"branch": 3, "at": "q = (0, 1/17, 0)", "equivalent_wavevectors": 2, "frequency_cm-1": 32, "speed_km_per_s": 5.6, "lifetime_ps": 70, "percent_of_heat": 3.1}, {"branch": 3, "at": "q = (0, 0, 1/9)", "equivalent_wavevectors": 2, "frequency_cm-1": 37, "speed_km_per_s": 5.7, "lifetime_ps": 48, "percent_of_heat": 2.6}, {"branch": 2, "at": "q = (0, 1/17, 1/9)", "equivalent_wavevectors": 4, "frequency_cm-1": 27, "speed_km_per_s": 3.2, "lifetime_ps": 57, "percent_of_heat": 1.6}, {"branch": 3, "at": "q = (1/9, 1/17, 0)", "equivalent_wavevectors": 4, "frequency_cm-1": 36, "speed_km_per_s": 5.1, "lifetime_ps": 22, "percent_of_heat": 1.5}, {"branch": 3, "at": "q = (0, 1/17, 1/9)", "equivalent_wavevectors": 4, "frequency_cm-1": 46, "speed_km_per_s": 5.4, "lifetime_ps": 18, "percent_of_heat": 1.4}, {"branch": 2, "at": "q = (1/9, 1/17, −1/9)", "equivalent_wavevectors": 4, "frequency_cm-1": 26, "speed_km_per_s": 3.3, "lifetime_ps": 41, "percent_of_heat": 1.2}, {"branch": 3, "at": "q = (1/9, 0, −1/9)", "equivalent_wavevectors": 2, "frequency_cm-1": 36, "speed_km_per_s": 5.5, "lifetime_ps": 21, "percent_of_heat": 1.1}, {"branch": 3, "at": "q = (1/9, 1/17, −1/9)", "equivalent_wavevectors": 4, "frequency_cm-1": 49, "speed_km_per_s": 5.4, "lifetime_ps": 13, "percent_of_heat": 1.0}], "heat_capacity_weighted_anharmonic_linewidth_percent_of_frequency": 2.6, "cubic_forces_at_classical_thermal_displacements_percent_of_harmonic": 14, "four_phonon_percent_of_heat_carrying_phonons_scattering": 8, "tunnelling_percent_of_conductivity": 4}, "structure": {"cell": {"a": 5.941, "b": 3.504, "c": 6.008, "beta": 109.49}, "sites": [["Na", "1a", 0, 0, 0], ["Na", "1f", 0, 0.5, 0.5], ["Np", "1e", 0.5, 0.5, 0], ["Pu", "1g", 0.5, 0, 0.5], ["N", "2m", 0.3131, 0, 0.7834], ["N", "2n", 0.3184, 0.5, 0.251]], "relaxed_in": "r²SCAN", "starting_structure": "a calculated one from the Alexandria database"}, "ground_state": {"method": "r²SCAN", "program": "dft", "energy_above_hull_meV_per_atom": 0, "magnetic_order": "ferromagnetic", "kind_of_order_is_decided_in_this_method": false}, "notes_on_the_results": {"notes": ["The direction of the lowest principal value lies 1° from the normal to b and c.", "The conductivity would be 10% higher without four-phonon scattering, and 2% lower in the relaxation-time approximation.", "Our own correction for the longest sound waves, which phono3py's mesh samples poorly, gives 9% of the conductivity.", "The grains' walls are taken to scatter every phonon. The conductivity in grains includes 0.27 W/(m K) of tunnelling, which was calculated again with the walls' scattering added to the modes' widths. The values by axis within one grain include tunnelling.", "Tunnelling isn't calculated again for the mean values without four-phonon scattering and with one isotope of each element, but is held at 0.27 W/(m K).", "By the fitted force constants, the lowest optical mode at Γ is 82 cm⁻¹, with 41% of its kinetic energy on Pu, 39% on Np and 18% on Na (17% on Na2); and the lowest mode of the waves that double the cell, at q = (1/2, 0, 0), is 37 cm⁻¹, moving the atoms mostly along c, with 46% of its kinetic energy on Pu and 44% on Np. Under 40 cm⁻¹ the fit can be off by tens of cm⁻¹, and can hide a weak instability. A mode can be low because its atoms are heavy, so these shares needn't show which atom is held most loosely.", "The fitted force constants give no imaginary phonon.", "Its harmonic spectrum, by frozen waves, isn't settled, since shifts of the atoms by about 0.003 Å changed the energy or the moments by more than harmonic forces allow. So its stability isn't known, and the same may have spoilt the numbers here.", "The remaining notes are on the crystal's structure and ground state.", "The magnetic order is undecided, since the lowest states are too close to rank with confidence."]}, "run_times": {"this_property": ["Drawing of randomly displaced supercells: 2 s on 4 vCPUs (AMD EPYC).", "r²SCAN single point, 179 runs (spin-polarised): from 2.1 min (24 atoms, 56 k-points) to 73 min (40 atoms, 42 k-points) on 16 vCPUs, summing to 48 h.", "r²SCAN single point, 3 runs (40 atoms, spin-polarised): from 15 min (40 k-points) to 29 min (72 k-points) on 32 vCPUs, summing to 70 min.", "r²SCAN single point, with its SCF unconverged, 5 runs (spin-polarised): from 6.2 min (32 atoms, 48 k-points) to 13 min (40 atoms, 72 k-points) on 16 vCPUs, summing to 43 min.", "PBEsol+U single point, with its SCF unconverged, 3 runs (8 atoms, spin-polarised): from 36 s (80 k-points) to 2.8 min (384 k-points) on 4 vCPUs, summing to 5.9 min.", "PBEsol+U single point, 4 runs (8 atoms, spin-polarised): from 8 s (50 k-points, light settings) to 2.2 min (80 k-points) on 4 vCPUs (Intel Xeon), summing to 4.2 min.", "PBEsol+U single point, 2 runs (8 atoms, spin-polarised): 94 s (320 k-points) and 3.9 min (384 k-points) on 16 vCPUs.", "PBEsol+U search for the lowest filling of the orbitals, 2 runs (8 atoms, 24 k-points, spin-polarised, light settings): 39 to 83 s each on 4 vCPUs (Intel Xeon).", "PBEsol+U relaxation, 2 runs (8 atoms, spin-polarised): 95 s (144 k-points, 13 steps) and 22 min (160 k-points, 26 steps) on 16 vCPUs.", "PBEsol+U relaxation, with its SCF unconverged (8 atoms, 160 k-points, spin-polarised, 9 steps): 3.9 min on 16 vCPUs (Intel Xeon).", "PBEsol+U single point with band energies (8 atoms, 320 k-points, bands at 314 k-points, spin-polarised): 30 s on 16 vCPUs (Intel Xeon).", "PBEsol+U single point with band energies, 2 runs (8 atoms, 320 k-points, spin-polarised): 36 s (bands at 26 k-points) and 38 s (bands at 54 k-points) on 4 vCPUs (Intel Xeon).", "PBEsol+U DFPT permittivity and Born charges with their ground state (8 atoms, 210 k-points, 504-point k-mesh for the field's response in a reduced basis, 1,400-point k-mesh for the sum of the electric susceptibility, spin-polarised): 4.6 min on 16 vCPUs (Intel Xeon).", "phono3py and FourPhonon, phonon Boltzmann transport with three-phonon scattering and randomly sampled four-phonon processes, after a fit of force constants to given forces (8 atoms, 1,377 three-phonon q-points): 7.4 min on 16 vCPUs (AMD EPYC).", "Together these used 822 vCPU-hours."]}}